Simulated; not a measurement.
{"formula": "Ba2RhZnN", "space_group": "P2_1/m", "property": "plasma frequency and Fermi velocity", "method": {"name": "r²SCAN+rVV10", "program": "The DFT code and BoltzTraP2 26.3.1", "known_error": "In our tests on 28 metals, its plasma frequencies missed the measured ones by 13% in the median and were mostly too high, most of all in the magnets Fe and FeSn, at 1.7 and 2.6 times the measured."}, "notes": ["BoltzTraP2 interpolated the bands from 13420 irreducible k-points. The sums over the Fermi surface are at 300 K, without spin–orbit coupling. The plasma frequency is Drude's, unscreened. All electrons are taken to have one mean free path λ, which isn't calculated. Correlations that make electrons heavier are left out."], "caution": "Some of these results are doubtful; see the notes after them.", "values": {"plasma_frequency_eV": 0.92, "rms_fermi_velocity_1e5_m_per_s": 2.15, "resistivity_times_mean_free_path_1e-16_ohm_m2": 135, "lowest_plasma_frequency_eV": 0.54, "highest_plasma_frequency_eV": 1.35, "resistivity_times_mean_free_path_along_best_axis_1e-16_ohm_m2": 67.9, "resistivity_times_mean_free_path_along_worst_axis_1e-16_ohm_m2": 355}, "structure": {"cell": {"a": 7.012, "b": 4.209, "c": 9.41, "beta": 111.88}, "sites": [["Ba", "2e", 0.2099, 0.25, 0.3776], ["Ba", "2e", 0.2167, 0.25, 0.97], ["Rh", "2e", 0.51, 0.25, 0.7467], ["Zn", "2e", 0.6767, 0.25, 0.3002], ["N", "2e", 0.8037, 0.25, 0.8283]], "relaxed_in": "r²SCAN+rVV10", "starting_structure": "a calculated one from the Alexandria database"}, "ground_state": {"method": "r²SCAN+rVV10", "program": "dft", "energy_above_hull_meV_per_atom": 92, "magnetic_order": "none"}, "notes_on_the_results": {"notes": ["The plasma frequency is 1.35 eV along b, 0.67 at 14° from [101] and 0.54 at 4° from [10−1], with a root mean square of 0.92. On their own k-mesh, these sums have 0.18 states per eV and atom at the Fermi level.", "The resistivity times λ is 67.9 × 10⁻¹⁶ Ω m² along b, 216 at 13° from [101] and 355 at 5° from [10−1], with a harmonic mean of 135.", "In this method it has few carriers, whose number rests on a slight overlap of the bands, so these figures are only rough."]}, "run_times": {"this_property": ["r²SCAN+rVV10 single point with band energies, 20 runs (10 atoms, 192 k-points): from 10 s (bands at 320 k-points) to 91 s (bands at 1,677 k-points) on 16 vCPUs, summing to 14 min.", "BoltzTraP2, band interpolation and Boltzmann transport, 4 runs (10 atoms, 6 bands): from 3 s (88 irreducible k-points) to 15 s (1,634 irreducible k-points) on 4 vCPUs (AMD EPYC), summing to 24 s.", "BoltzTraP2, band interpolation and Boltzmann transport, 2 runs (10 atoms, 6 bands): 41 s (4,832 irreducible k-points) and 7.6 min (13,420 irreducible k-points) on 32 vCPUs (AMD EPYC).", "Together these used 8.3 vCPU-hours."]}}